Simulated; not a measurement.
{"formula": "Na2InGa3I6", "space_group": "C2/m", "property": "electric field gradients and quadrupole couplings", "method": {"name": "r²SCAN+rVV10", "program": "dft", "known_error": "In our tests on 74 crystals, 83 quadrupole couplings of various elements lay typically 10% from the measured ones, and within 25% four times in five, though small ones can be far off."}, "notes": ["The gradients are for atoms at rest. Vzz is the tensor's principal value of largest size. A coupling is the size of eQVzz/h, for the isotope's tabulated quadrupole moment Q (Stone, IAEA, INDC(NDS)-0833, 2021). A site's number counts its element's sites in the structure's order.", "Spin–orbit coupling is left out, which can move the gradients at and beside In and I. In our tests it moved some heavy elements' by next to nothing, and Bi's in Bi₂Se₃ by over half.", "The remaining notes are on the crystal's structure and ground state.", "The gap of a halide in r²SCAN+rVV10 is typically 25 to 35% too narrow, by our tests."], "structure": {"cell": {"a": 20.105, "b": 4.621, "c": 9.326, "beta": 102.27}, "sites": [["Na", "4i", 0.3309, 0, 0.66], ["In", "2a", 0, 0, 0], ["Ga", "2c", 0, 0, 0.5], ["Ga", "4i", 0.3332, 0, 0.1667], ["I", "4i", 0.1686, 0, 0.5843], ["I", "4i", 0.1739, 0, 0.0984], ["I", "4i", 0.4926, 0, 0.7345]], "relaxed_in": "r²SCAN+rVV10", "starting_structure": "a calculated one from the Alexandria database"}, "values": {"sites": {"Na": {"Vzz_1e21_V_per_m2": -0.171, "asymmetry": 0.08, "isotope": "23Na", "quadrupole_coupling_size_MHz": 0.43, "highest_NQR_line_MHz": 0.215}, "In": {"Vzz_1e21_V_per_m2": 1.94, "asymmetry": 0.52, "isotope": "115In", "quadrupole_coupling_size_MHz": 36.1, "highest_NQR_line_MHz": 5.89}, "Ga1": {"Vzz_1e21_V_per_m2": 2.07, "asymmetry": 0.14, "isotope": "69Ga", "quadrupole_coupling_size_MHz": 8.58, "highest_NQR_line_MHz": 4.3}, "Ga2": {"Vzz_1e21_V_per_m2": -1.42, "asymmetry": 0.09, "isotope": "69Ga", "quadrupole_coupling_size_MHz": 5.89, "highest_NQR_line_MHz": 2.95}, "I1": {"Vzz_1e21_V_per_m2": -2.13, "asymmetry": 0.48, "Vzz_axis": "at 16° to its shortest bond (to Na)", "isotope": "127I", "quadrupole_coupling_size_MHz": 35.5, "highest_NQR_line_MHz": 10.2}, "I2": {"Vzz_1e21_V_per_m2": 8.41, "asymmetry": 0.29, "Vzz_axis": "along its bonds to Ga and In", "isotope": "127I", "quadrupole_coupling_size_MHz": 140, "highest_NQR_line_MHz": 41.3}, "I3": {"Vzz_1e21_V_per_m2": -6.24, "asymmetry": 0.02, "Vzz_axis": "along its bonds to Ga and Na", "isotope": "127I", "quadrupole_coupling_size_MHz": 104, "highest_NQR_line_MHz": 31.2}}}, "ground_state": {"method": "r²SCAN+rVV10", "program": "dft", "energy_above_hull_meV_per_atom": 95, "magnetic_order": "none"}, "notes_on_the_results": {"notes": ["By Löwdin's projections, I1's p orbital along the axis of Vzz holds 1.81 electrons, and the two across it 1.80 each on average; I2's p orbital along the axis of Vzz holds 1.69 electrons, and the two across it 1.81 each on average; I3's p orbital along the axis of Vzz holds 1.81 electrons, and the two across it 1.70 each on average. These counts move charge from anions to cations, so they compare only between sites with like neighbours, and to about 0.03 electron. In our tests an imbalance of under 0.2 electron followed the gradient poorly."]}, "run_times": {"this_property": ["r²SCAN+rVV10 single point with electric field gradients (12 atoms, 96 k-points): 29 s on 16 vCPUs (Intel Xeon).", "r²SCAN+rVV10 single point (12 atoms, 96 k-points): 23 s on 16 vCPUs (Intel Xeon).", "Together these used 14 vCPU-minutes."]}}